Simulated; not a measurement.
{"formula": "BaYb2O4", "space_group": "Pnma", "property": "relaxed structure and formation energy", "method": {"name": "r²SCAN", "program": "our DFT code", "known_error": "On oxides and halides in our tests, it missed measured formation enthalpies by 0.07 eV per atom and volumes by 1% on average. Its competing phases and elements may have used any of our builds. Put on one zero, their energies agreed within 0.13 meV per atom in nine of ten, but about one magnetic run in fifty ended in another state."}, "notes": ["A learned potential took the relaxation's first steps, and DFT finished it. No distortion of lower symmetry was looked for, except any that an order of spins or orbitals brings, so the crystal may be unstable against one.", "The values with spin–orbit coupling rest on a further run, with no atom moved and the spins started along c. All the others leave it out. In our tests on six compounds, our DFT code and VASP differed by 0.01 eV per atom on average in the coupling's effect on the formation energy.", "A label such as Yb1 counts that element's sites, in the structure's order.", "The formation energy is relative to bcc Ba, fcc Yb and O₂ molecules.", "r²SCAN binds trivalent Yb too weakly, by about 0.6 eV for each Yb atom beyond its usual error, and divalent YbCl₂ by 0.4, in our tests against measurement. It also puts Yb's filled 4f levels too high, which narrows the gap of a compound of divalent Yb or closes it.", "Its band edges weren't searched for again with spin–orbit coupling, so its gap with that may be too wide. Its two gaps alone don't show whether spin–orbit coupling has inverted the bands.", "Beside the open 4f shell of trivalent Ce, Eu or Yb, the gap in r²SCAN usually opens at the 4f levels, and was 4 to 8 times too narrow in our tests on five oxides.", "With spin–orbit coupling a gap in r²SCAN is usually too narrow, unless the bands are inverted, so it needn't be nearer the real one than the gap without.", "r²SCAN can choose the wrong magnetic order, or give one to a crystal that really has none."], "caution": "Some of these results are doubtful; see the notes after them.", "values": {"formation_energy_eV_per_atom": -3.294, "energy_above_hull_meV_per_atom": 0, "cohesive_energy_eV_per_atom": 5.79, "band_gap_eV": 0.48, "gap_is_direct": false, "least_direct_gap_eV": 0.54, "density_g_per_cm3": 8.67, "volume_Å3_per_atom": 14.97, "magnetic_order": "ferromagnetic", "kind_of_order_is_decided_in_this_method": false, "net_moment_μB_per_formula_unit": 2.0, "formation_energy_with_spin_orbit_eV_per_atom": -3.329, "band_gap_with_spin_orbit_eV": 0.38, "dimensions_of_bonding": 3, "is_polar": false, "nearest_neighbours_Å": {"Yb–O": 2.21, "Ba–O": 2.7}, "neighbours": {"Ba": "8 O at 2.70 to 2.89 Å", "Yb1 and Yb2": "6 O at 2.21 to 2.29 Å [YbO₆ octahedron, angles 78 to 105°]", "O1, O2 and O3": "3 Yb at 2.21 to 2.29 Å and 2 Ba at 2.70 to 2.89 Å", "O4": "3 Yb (2 at 2.23 and 1 at 2.27 Å) and 2 Ba at 2.87 Å"}, "shortest_distances_of_other_pairs_Å": {"Ba–Yb": 3.38, "Ba–Ba": 3.4, "Yb–Yb": 3.4}, "lowest_mixture_of_other_formulas": [{"formula": "Ba3Yb4O9", "space_group": "R3", "share_of_atoms": 0.762, "formation_energy_eV_per_atom": -3.228, "structure_is_from": "the Materials Project"}, {"formula": "Yb2O3", "space_group": "Ia-3", "share_of_atoms": 0.238, "formation_energy_eV_per_atom": -3.469, "structure_is_from": "the Materials Project"}], "energy_above_that_mixture_meV_per_atom": -9}, "structure": {"cell": {"a": 10.287, "b": 3.401, "c": 11.982}, "sites": [["Ba", "4c", 0.2464, 0.25, 0.15], ["Yb", "4c", 0.0787, 0.25, 0.8921], ["Yb", "4c", 0.0723, 0.25, 0.389], ["O", "4c", 0.0692, 0.25, 0.5734], ["O", "4c", 0.2919, 0.25, 0.8424], ["O", "4c", 0.3862, 0.25, 0.5167], ["O", "4c", 0.4789, 0.25, 0.283]], "relaxed_in": "r²SCAN", "before_relaxation": {"source": "a calculated one from the Materials Project", "space_group": "Pnma", "cell": {"a": 10.374, "b": 3.544, "c": 12.115}, "sites": [["Ba", "4c", 0.2484, 0.25, 0.1541], ["Yb", "4c", 0.078, 0.25, 0.8912], ["Yb", "4c", 0.079, 0.25, 0.3924], ["O", "4c", 0.0699, 0.25, 0.5804], ["O", "4c", 0.2867, 0.25, 0.8333], ["O", "4c", 0.3815, 0.25, 0.5176], ["O", "4c", 0.4838, 0.25, 0.278]]}}, "notes_on_the_results": {"notes": ["The hull is built from a list of measured and predicted phases of these elements, in the same method. Most of those were relaxed by a learned potential and then loosely by DFT, which in a few left the potential's cell as it was. Where a further search of such a phase's structure and magnetic order ended lower and lowers the hull, that result counts.", "The lowest orders that were compared lie within 1 meV per magnetic atom of each other, so in this method the crystal would order only below about 10 K, if at all, unless other pairs of spins couple more strongly.", "Through its 8 O, Ba shares faces with 2 Ba and 2 Yb, edges with 5 Yb, and corners with 2 Ba and 8 Yb. Through its 6 O, Yb1 shares edges with 5 Ba and 4 Yb, and corners with 2 Ba and 4 Yb (Yb–O–Yb 122 to 130°). Through its 6 O, Yb2 shares faces with 2 Ba, edges with 4 Yb, and corners with 6 Ba and 4 Yb (Yb–O–Yb 122 to 130°).", "Learned potentials relaxed some other structures of this formula and put them higher, and DFT didn't calculate them, so one may still be lower. The nearest is in space group Cmcm, and is estimated to lie about 40 meV per atom higher.", "The relaxed crystal is itself among the listed phases, one from the Materials Project, and the Materials Project or the COD lists a sample in its space group.", "The magnetic order is undecided, since the lowest states are too close to rank with confidence.", "The band gap is indirect, from Γ to a point near k = (0, 0.43, 0). Both edges of the gap belong to the minority spin. The least direct gap within one spin lies at Γ. Here k is in the reciprocal axes of the conventional cell."]}, "run_times": {"relaxation_and_ground_state": ["The learned potential PET-MAD, first guess at the structure, which DFT may not use (28 atoms): 13 s on 4 vCPUs (AMD EPYC).", "Our DFT code, r²SCAN single point, 2 runs (28 atoms): 25 s (60 k-points, light settings) and 72 s (24 k-points, spin-polarised) on 4 vCPUs (AMD EPYC).", "Our DFT code, r²SCAN single point, 60 runs (spin-polarised): from 17 s (28 atoms, 60 k-points, light settings) to 1.8 min (56 atoms, 48 k-points) on 16 vCPUs, summing to 37 min.", "Our DFT code, r²SCAN relaxation (28 atoms, 60 k-points, spin-polarised, 6 steps): 47 s on 16 vCPUs (AMD EPYC).", "Our DFT code, r²SCAN single point with band energies, 3 runs (28 atoms, spin-polarised): from 28 s (32 k-points, bands at 15 k-points) to 1.9 min (96 k-points, bands at 85 k-points) on 16 vCPUs (AMD EPYC), summing to 3.1 min.", "Our DFT code, r²SCAN+SOC single point with band energies (28 atoms, 32 k-points, bands at 15 k-points): 83 s on 16 vCPUs (AMD EPYC).", "Together these used 11 vCPU-hours."]}}